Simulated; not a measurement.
{"formula": "BaAu2As4", "space_group": "Fddd", "property": "relaxed structure and formation energy", "method": {"name": "r²SCAN+rVV10", "program": "dft", "known_error": "On compounds with a large volume per atom in our tests, it missed measured formation enthalpies by 0.06 eV per atom and volumes by 1.7% on average. Its competing phases and elements may have used any of our builds. Put on one zero, their energies agreed within 0.13 meV per atom in nine of ten, but about one magnetic run in fifty ended in another state."}, "notes": ["A learned potential took the relaxation's first steps, and DFT finished it. No distortion of lower symmetry was looked for, except any that an order of spins or orbitals brings, so the crystal may be unstable against one.", "The values with spin–orbit coupling rest on a further run, with no atom moved. All the others leave it out.", "The hull is built from a list of measured and predicted phases of these elements, in the same method. Most of those were relaxed by a learned potential and then loosely by DFT, which in a few left the potential's cell as it was.", "In our tests the cohesive energies of 22 transition metals missed by 0.4 eV per atom on average, and a compound carries its elements' errors in proportion.", "The formation energy is relative to bcc Ba, fcc Au and grey As.", "Our list of phases has no other structure of this formula, so none was compared."], "caution": "Some of these results are doubtful; see the notes after them.", "structure": {"origin_choice": 2, "cell": {"a": 6.752, "b": 9.233, "c": 22.388}, "sites": [["Ba", "8a", 0.125, 0.125, 0.125], ["Au", "16g", 0.125, 0.125, 0.291], ["As", "32h", 0.0563, 0.0023, 0.5519]], "relaxed_in": "r²SCAN+rVV10", "before_relaxation": {"source": "a calculated one, made by putting other elements into a structure from the Materials Project or the Crystallography Open Database and relaxing it with the learned potential PET-OMat", "space_group": "Fddd", "origin_choice": 2, "cell": {"a": 6.713, "b": 9.458, "c": 23.293}, "sites": [["Ba", "8a", 0.125, 0.125, 0.125], ["Au", "16g", 0.125, 0.125, 0.2915], ["As", "32h", 0.0532, 0.0029, 0.5511]]}}, "values": {"formation_energy_eV_per_atom": -0.499, "energy_above_hull_meV_per_atom": 0, "cohesive_energy_eV_per_atom": 3.66, "band_gap_eV": 0.36, "gap_is_direct": false, "least_direct_gap_eV": 0.61, "density_g_per_cm3": 7.91, "volume_Å3_per_atom": 24.92, "magnetic_order": "none", "formation_energy_with_spin_orbit_eV_per_atom": -0.494, "band_gap_with_spin_orbit_eV": 0.43, "least_direct_gap_with_spin_orbit_eV": 0.61, "dimensions_of_bonding": 3, "is_polar": false, "nearest_neighbours_Å": {"As–As": 2.44, "Au–As": 2.46, "Ba–Au": 3.42}, "neighbours": {"Ba": "6 Au (4 at 3.42 and 2 at 3.72 Å) and 8 As (4 at 3.53 and 4 at 3.88 Å) [4 more As at 4.33 Å]", "Au": "2 As at 2.46 Å (169° apart), 2 Au at 3.40 Å and 3 Ba (2 at 3.42 and 1 at 3.72 Å)", "As": "2 As at 2.44 and 2.45 Å, 1 Au at 2.46 Å and 2 Ba at 3.53 and 3.88 Å"}, "lowest_mixture_of_other_formulas": [{"formula": "AuAs2", "space_group": "C2/c", "share_of_atoms": 0.504, "formation_energy_eV_per_atom": -0.02, "structure_is_by_analogy": true}, {"formula": "BaAuAs", "space_group": "P6_3/mmc", "share_of_atoms": 0.353, "formation_energy_eV_per_atom": -1.08, "structure_is_from": "the Materials Project"}, {"formula": "Ba3As14", "space_group": "P2_1/c", "share_of_atoms": 0.143, "formation_energy_eV_per_atom": -0.571, "structure_is_from": "the Materials Project"}], "energy_above_that_mixture_meV_per_atom": -26}, "notes_on_the_results": {"notes": ["With a gap as narrow as this crystal's, r²SCAN+rVV10 can put the wrong valley lowest, as it does in Ge.", "Through its 8 As, Ba shares edges with 4 Ba. That count leaves out Au.", "The relaxed crystal is itself among the listed phases, one built by analogy with a form of BaAu₂P₄.", "No moments survive from a start with parallel spins.", "The band gap is indirect, from the zone-boundary point k = (0.5, 0.5, 0.5) to Γ. The least direct gap lies at Γ. Here k is in the reciprocal axes of the conventional cell.", "In r²SCAN+rVV10, a gap as narrow as this crystal's is often half the real one, or less."]}, "run_times": {"relaxation_and_ground_state": ["The learned potential PET-MAD, first guess at the structure, which DFT may not use (14 atoms): 12 s on 4 vCPUs (AMD EPYC).", "r²SCAN+rVV10 single point, 2 runs (14 atoms): 17 s (48 k-points) and 27 s (24 k-points, spin-polarised) on 4 vCPUs (AMD EPYC).", "r²SCAN+rVV10 single point, 2 runs (14 atoms): 12 s (160 k-points) and 12 s (135 k-points) on 16 vCPUs (AMD EPYC).", "r²SCAN+rVV10 relaxation (14 atoms, 75 k-points, 9 steps): 21 s on 16 vCPUs (AMD EPYC).", "r²SCAN+rVV10 single point with band energies, 2 runs (14 atoms, 72 k-points): 12 s (bands at 22 k-points) and 19 s (bands at 75 k-points) on 16 vCPUs (AMD EPYC).", "r²SCAN+rVV10+SOC single point with band energies (14 atoms, 48 k-points, bands at 10 k-points): 23 s on 16 vCPUs (AMD EPYC).", "Together these used 30 vCPU-minutes."]}}